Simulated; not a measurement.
{"formula": "Pt9InSn2", "space_group": "P4/mmm", "property": "relaxed structure and formation energy", "method": {"name": "r²SCAN", "program": "our DFT code", "known_error": "On alloys and other crystals with few anions or none in our tests, it missed measured formation enthalpies by 0.05 eV per atom and volumes by 1.5% on average. Its competing phases and elements may have used any of our builds. Put on one zero, their energies agreed within 0.13 meV per atom in nine of ten, but about one magnetic run in fifty ended in another state."}, "notes": ["A learned potential took the relaxation's first steps, and DFT finished it. No distortion of lower symmetry was looked for, except any that an order of spins or orbitals brings, so the crystal may be unstable against one.", "The values with spin–orbit coupling rest on a further run, with no atom moved. All the others leave it out. In our tests on six compounds, our DFT code and VASP differed by 0.01 eV per atom on average in the coupling's effect on the formation energy.", "The hull is built from a list of measured and predicted phases of these elements, in the same method. Most of those were relaxed by a learned potential and then loosely by DFT, which in a few left the potential's cell as it was.", "In our tests the cohesive energies of 22 transition metals missed by 0.4 eV per atom on average, and a compound carries its elements' errors in proportion.", "The states at the Fermi level are averaged over about 0.1 eV.", "A label such as Pt1 counts that element's sites, in the structure's order.", "The formation energy is relative to fcc Pt, tetragonal In and grey Sn.", "Our list of phases has no other structure of this formula, so none was compared.", "r²SCAN puts grey tin, the reference for Sn, about 0.1 eV per atom too far below white tin, the metal (against the real difference in Mehl et al., arXiv:2010.07168). So a metal's formation energy can be about 0.1 eV too high for each Sn atom, as our fit to measured intermetallics also finds, with a wide scatter. That changes its energy above the hull only where elemental Sn is a competing phase."], "values": {"formation_energy_eV_per_atom": -0.419, "energy_above_hull_meV_per_atom": 0, "cohesive_energy_eV_per_atom": 5.42, "band_gap_eV": 0.0, "states_at_fermi_level_per_eV_per_atom": 0.42, "unenhanced_sommerfeld_coefficient_mJ_per_K2_per_mol_of_atoms": 0.99, "density_g_per_cm3": 17.95, "volume_Å3_per_atom": 16.25, "magnetic_order": "none", "formation_energy_with_spin_orbit_eV_per_atom": -0.383, "band_gap_with_spin_orbit_eV": 0.0, "states_at_fermi_level_with_spin_orbit_per_eV_per_atom": 0.44, "dimensions_of_bonding": 3, "is_polar": false, "nearest_neighbours_Å": {"Pt–Sn": 2.82, "Pt–Pt": 2.83, "Pt–In": 2.84}, "neighbours": {"Pt1": "4 In at 2.84 Å and 8 Pt at 2.85 Å [cuboctahedron]", "Pt2": "8 Pt (4 at 2.83 and 4 at 2.84 Å) and 4 Sn at 2.86 Å [cuboctahedron]", "Pt3": "8 Pt (4 at 2.83 and 4 at 2.85 Å) and 4 Sn at 2.84 Å [cuboctahedron]", "Pt4": "2 Sn at 2.82 Å, 8 Pt (4 at 2.84 and 4 at 2.85 Å) and 2 In at 2.85 Å [cuboctahedron]", "In": "12 Pt (4 at 2.84 and 8 at 2.85 Å) [cuboctahedron]", "Sn": "12 Pt (4 at 2.82, 4 at 2.84 and 4 at 2.86 Å) [cuboctahedron]"}, "shortest_distances_of_other_pairs_Å": {"In–Sn": 3.99}, "lowest_mixture_of_other_formulas": [{"formula": "Pt12InSn3", "space_group": "P4/mmm", "share_of_atoms": 0.667, "formation_energy_eV_per_atom": -0.413, "structure_is_from": "Alexandria"}, {"formula": "Pt6InSn", "space_group": "P4/mmm", "share_of_atoms": 0.333, "formation_energy_eV_per_atom": -0.426, "structure_is_from": "Alexandria"}], "energy_above_that_mixture_meV_per_atom": -2}, "structure": {"cell": {"a": 4.021, "c": 12.059}, "sites": [["Pt", "1a", 0, 0, 0], ["Pt", "2e", 0, 0.5, 0.5], ["Pt", "2g", 0, 0, 0.3343], ["Pt", "4i", 0, 0.5, 0.167], ["In", "1c", 0.5, 0.5, 0], ["Sn", "2h", 0.5, 0.5, 0.3309]], "relaxed_in": "r²SCAN", "before_relaxation": {"source": "a calculated one from the Alexandria database", "space_group": "P4/mmm", "cell": {"a": 4.054, "c": 12.164}, "sites": [["Pt", "1a", 0, 0, 0], ["Pt", "2e", 0, 0.5, 0.5], ["Pt", "2g", 0, 0, 0.3342], ["Pt", "4i", 0, 0.5, 0.1668], ["In", "1c", 0.5, 0.5, 0], ["Sn", "2h", 0.5, 0.5, 0.3309]]}}, "notes_on_the_results": {"notes": ["The relaxed crystal is itself among the listed phases, one from Alexandria.", "No lower state came from starting with parallel spins."]}, "run_times": {"relaxation_and_ground_state": ["The learned potential PET-MAD, first guess at the structure, which DFT may not use (12 atoms): 11 s on 4 vCPUs (AMD EPYC).", "Our DFT code, r²SCAN single point, 5 runs (12 atoms): from 10 s (144 k-points, light settings) to 20 s (432 k-points) on 4 vCPUs (AMD EPYC), summing to 75 s.", "Our DFT code, r²SCAN relaxation (12 atoms, 243 k-points, 5 steps): 10 s on 16 vCPUs (AMD EPYC).", "Our DFT code, r²SCAN single point with band energies (12 atoms, 256 k-points, bands at 115 k-points): 12 s on 16 vCPUs (AMD EPYC).", "Our DFT code, r²SCAN single point with density of states (12 atoms, 147 k-points, 1,176-point k-mesh for the density of states): 11 s on 16 vCPUs (AMD EPYC).", "Our DFT code, r²SCAN+SOC single point with density of states (12 atoms, 147 k-points, 1,176-point k-mesh for the density of states): 30 s on 16 vCPUs (AMD EPYC).", "Together these used 23 vCPU-minutes."]}}